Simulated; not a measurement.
{"material": "amorphous Al₀.₅Ga₀.₅O₁.₀₉N₀.₂₇ on 4H-SiC", "family": "amorphous insulators on GaN and silicon carbide", "design": {"channel": "4H-SiC", "host": "Al", "guest": "Ga", "share": 0.5, "nitrogen": 0.2}, "what": "one periodic stack of amorphous Al₀.₅Ga₀.₅O₁.₀₉N₀.₂₇ and 4H-SiC(0001), with two interfaces", "formula": "Al25Ga25C120H24N16O63Si120", "method": "Quenched from the melt with the learned potential PET-MAD, and partly relaxed in r²SCAN with the channel's inner planes held. The barriers use this stack's line-up, HSE06 edges for the channel, and dielectric-dependent PBE0 edges for the vibrating glass. The channel is two mirrored halves, whose backs are capped with hydrogen and face each other across a gap.", "check_against_measurements": {"summary": "Barriers for holes were compared with 18 photoemission values from three groups, mostly of simple oxides on GaN. A change of insulator within one group's values was 0.63 eV off, against 1.03 eV for predicting no change, but among the metal oxides alone it was hardly better than predicting no change. Barriers for electrons failed the same check (1.6 eV off, no better than no change), and oxynitrides, the interface's own dipole and the other properties are unchecked.", "properties": {"barrier for holes": {"bar": "missed, with an error in a change of 0.63 eV, where 0.5 was allowed and predicting no change gives 1.03", "least_change_taken_as_resolved": "0.65 eV"}}, "failed": {"barrier for electrons": "an error in a change of 1.63 eV, against a bar of 0.50 and 1.60 for predicting no change"}}, "known_limit": "Against 12 measured cases on GaN and SiC, ten of this method's conduction edges were within about 0.8 eV, as often high as low. MgO's was about 3 eV too low, and that of an oxide of Al and Ti 1.5 eV too high. So a change in the barrier for electrons between insulators was no better than predicting none.", "caveats": ["By our own rule, a cell is partly crystallised if its cations' strongest Bragg peak is over half a perfect crystal's. Glassy ones have 0.15 to 0.4 of it, and some lie between.", "The hybrid's gaps of these glasses can miss those of real films by about 2 eV either way. Silica's is 9.9 eV against a measured 8.9 (Afanas'ev and Stesmans, 2000), and MgO's barriers on GaN are 2.3 eV for holes and 0.1 for electrons, against a measured 1.2 and 2.8 (Supardan and colleagues, 2019)."], "against_photoemission": "This very pair wasn't compared. In the check's Al₂O₃ on 4H-SiC, the insulator's conduction edge over the channel's valence edge is 0.82 eV below one group's measured value, and the barrier for holes is 0.71 eV above one group's measured value. In the check's Al₂Hf₂O₇ on 4H-SiC, the insulator's conduction edge over the channel's valence edge is 0.24 eV below one group's measured value, and the barrier for holes is 1.01 eV above one group's measured value. Nitrogen moves the valence edge, and this design may miss by another amount.", "quench_ps": 13.8, "partly_crystallised": false, "strongest_bragg_peak_of_the_cations": 0.266, "barriers_ev": {"electrons": 0.013, "holes": 1.714}, "r2scan_gap_at_one_k_point_ev": 2.752, "largest_force_left_ev_angstrom": 0.07, "structure_from_learned_potential": {"lattice_angstrom": [[9.228, 5.328, 0.0], [-9.228, 5.328, 0.0], [0.0, 0.0, 45.154]], "sites_fractional": [["Si", 0.0033, 0.5016, 0.6075], ["Si", 0.1737, 0.8384, 0.6085], ["Si", 0.006, 0.0038, 0.6085], ["Si", 0.1684, 0.3368, 0.6067], ["Si", 0.3317, 0.6712, 0.6063], ["Si", 0.3367, 0.1707, 0.6063], ["Si", 0.5016, 0.5022, 0.607], ["Si", 0.6666, 0.8378, 0.6084], ["Si", 0.5021, 0.0046, 0.6071], ["Si", 0.6692, 0.3345, 0.6061], ["Si", 0.8356, 0.6686, 0.6061], ["Si", 0.8381, 0.1696, 0.6066], ["C", 0.1674, 0.671, 0.5929], ["C", 0.3362, 0.0033, 0.5929], ["C", 0.1682, 0.1688, 0.593], ["C", 0.3357, 0.5045, 0.5932], ["C", 0.5016, 0.8364, 0.5935], ["C", 0.5022, 0.3364, 0.5925], ["C", 0.6684, 0.6712, 0.5936], ["C", 0.8362, 0.0004, 0.5941], ["C", 0.6705, 0.1684, 0.593], ["C", 0.8364, 0.503, 0.593], ["C", 0.0043, 0.8362, 0.5945], ["C", 0.0014, 0.3348, 0.5925], ["Si", 0.1667, 0.6676, 0.5513], ["Si", 0.3336, 0.0002, 0.5512], ["Si", 0.1663, 0.1667, 0.5513], ["Si", 0.3337, 0.5007, 0.5513], ["Si", 0.5005, 0.8337, 0.5514], ["Si", 0.5, 0.3338, 0.551], ["Si", 0.6666, 0.6676, 0.5514], ["Si", 0.8338, 0.9997, 0.5517], ["Si", 0.6673, 0.1668, 0.5512], ["Si", 0.834, 0.5006, 0.5512], ["Si", 0.001, 0.834, 0.5517], ["Si", 1.0, 0.3333, 0.5511], ["C", 0.1667, 0.5, 0.5373], ["C", 0.3333, 0.8333, 0.5373], ["C", 0.1667, 1.0, 0.5373], ["C", 0.3333, 0.3333, 0.5373], ["C", 0.5, 0.6667, 0.5373], ["C", 0.5, 0.1667, 0.5373], ["C", 0.6667, 0.5, 0.5373], ["C", 0.8333, 0.8333, 0.5373], ["C", 0.6667, 1.0, 0.5373], ["C", 0.8333, 0.3333, 0.5373], ["C", 0.0, 0.6667, 0.5373], ["C", 0.0, 0.1667, 0.5373], ["Si", 0.1667, 0.5, 0.4954], ["Si", 0.3333, 0.8333, 0.4954], ["Si", 0.1667, 1.0, 0.4954], ["Si", 0.3333, 0.3333, 0.4954], ["Si", 0.5, 0.6667, 0.4954], ["Si", 0.5, 0.1667, 0.4954], ["Si", 0.6667, 0.5, 0.4954], ["Si", 0.8333, 0.8333, 0.4954], ["Si", 0.6667, 1.0, 0.4954], ["Si", 0.8333, 0.3333, 0.4954], ["Si", 0.0, 0.6667, 0.4954], ["Si", 0.0, 0.1667, 0.4954], ["C", 0.1667, 0.6667, 0.4814], ["C", 0.3333, 0.0, 0.4814], ["C", 0.1667, 0.1667, 0.4814], ["C", 0.3333, 0.5, 0.4814], ["C", 0.5, 0.8333, 0.4814], ["C", 0.5, 0.3333, 0.4814], ["C", 0.6667, 0.6667, 0.4814], ["C", 0.8333, 0.0, 0.4814], ["C", 0.6667, 0.1667, 0.4814], ["C", 0.8333, 0.5, 0.4814], ["C", 0.0, 0.8333, 0.4814], ["C", 0.0, 0.3333, 0.4814], ["Si", 0.1667, 0.6667, 0.4396], ["Si", 0.3333, 0.0, 0.4396], ["Si", 0.1667, 0.1667, 0.4396], ["Si", 0.3333, 0.5, 0.4396], ["Si", 0.5, 0.8333, 0.4396], ["Si", 0.5, 0.3333, 0.4396], ["Si", 0.6667, 0.6667, 0.4396], ["Si", 0.8333, 0.0, 0.4396], ["Si", 0.6667, 0.1667, 0.4396], ["Si", 0.8333, 0.5, 0.4396], ["Si", 0.0, 0.8333, 0.4396], ["Si", 0.0, 0.3333, 0.4396], ["C", 1.0, 0.5, 0.4258], ["C", 0.1667, 0.8333, 0.4258], ["C", 0.0, 0.0, 0.4258], ["C", 0.1667, 0.3333, 0.4258], ["C", 0.3333, 0.6667, 0.4258], ["C", 0.3333, 0.1667, 0.4258], ["C", 0.5, 0.5, 0.4258], ["C", 0.6667, 0.8333, 0.4258], ["C", 0.5, 1.0, 0.4258], ["C", 0.6667, 0.3333, 0.4258], ["C", 0.8333, 0.6667, 0.4258], ["C", 0.8333, 0.1667, 0.4258], ["Si", 1.0, 0.5, 0.3839], ["Si", 0.1667, 0.8333, 0.3839], ["Si", 0.0, 0.0, 0.3839], ["Si", 0.1667, 0.3333, 0.3839], ["Si", 0.3333, 0.6667, 0.3839], ["Si", 0.3333, 0.1667, 0.3839], ["Si", 0.5, 0.5, 0.3839], ["Si", 0.6667, 0.8333, 0.3839], ["Si", 0.5, 1.0, 0.3839], ["Si", 0.6667, 0.3333, 0.3839], ["Si", 0.8333, 0.6667, 0.3839], ["Si", 0.8333, 0.1667, 0.3839], ["C", 0.1667, 0.6667, 0.3699], ["C", 0.3333, 0.0, 0.3699], ["C", 0.1667, 0.1667, 0.3699], ["C", 0.3333, 0.5, 0.3699], ["C", 0.5, 0.8333, 0.3699], ["C", 0.5, 0.3333, 0.3699], ["C", 0.6667, 0.6667, 0.3699], ["C", 0.8333, 0.0, 0.3699], ["C", 0.6667, 0.1667, 0.3699], ["C", 0.8333, 0.5, 0.3699], ["C", 0.0, 0.8333, 0.3699], ["C", 0.0, 0.3333, 0.3699], ["H", 0.1667, 0.6667, 0.3462], ["H", 0.3333, 0.0, 0.3462], ["H", 0.1667, 0.1667, 0.3462], ["H", 0.3333, 0.5, 0.3462], ["H", 0.5, 0.8333, 0.3462], ["H", 0.5, 0.3333, 0.3462], ["H", 0.6667, 0.6667, 0.3462], ["H", 0.8333, 0.0, 0.3462], ["H", 0.6667, 0.1667, 0.3462], ["H", 0.8333, 0.5, 0.3462], ["H", 0.0, 0.8333, 0.3462], ["H", 0.0, 0.3333, 0.3462], ["Si", 0.0011, 0.5047, 0.9997], ["Si", 0.1649, 0.8356, 0.0013], ["Si", 0.9997, 0.0035, 0.0009], ["Si", 0.1634, 0.3355, 0.9976], ["Si", 0.3353, 0.6728, 0.9952], ["Si", 0.3332, 0.1711, 0.0025], ["Si", 0.5007, 0.5023, 0.0001], ["Si", 0.6681, 0.8381, 0.998], ["Si", 0.4993, 0.0022, 0.0011], ["Si", 0.6672, 0.3327, 0.0008], ["Si", 0.8322, 0.6686, 0.0018], ["Si", 0.8319, 0.1713, 0.0009], ["C", 0.1691, 0.6703, 0.0131], ["C", 0.3319, 0.0021, 0.0143], ["C", 0.1657, 0.1702, 0.0142], ["C", 0.333, 0.5031, 0.0115], ["C", 0.5006, 0.8351, 0.0127], ["C", 0.501, 0.3368, 0.0142], ["C", 0.6657, 0.6699, 0.0135], ["C", 0.8332, 0.0029, 0.0136], ["C", 0.6647, 0.1675, 0.0152], ["C", 0.8329, 0.5019, 0.0141], ["C", 0.9984, 0.8352, 0.0147], ["C", 0.0, 0.3376, 0.0135], ["Si", 0.1678, 0.6672, 0.0552], ["Si", 0.333, 0.9999, 0.0562], ["Si", 0.1662, 0.1678, 0.0559], ["Si", 0.3329, 0.501, 0.0545], ["Si", 0.5, 0.8331, 0.055], ["Si", 0.5002, 0.3342, 0.0561], ["Si", 0.6661, 0.6675, 0.0557], ["Si", 0.8329, 0.0003, 0.0556], ["Si", 0.6664, 0.1666, 0.0563], ["Si", 0.8336, 0.5002, 0.0559], ["Si", 0.9996, 0.8335, 0.0563], ["Si", 0.0005, 0.3344, 0.0554], ["C", 0.1667, 0.5, 0.0696], ["C", 0.3333, 0.8333, 0.0696], ["C", 0.1667, 1.0, 0.0696], ["C", 0.3333, 0.3333, 0.0696], ["C", 0.5, 0.6667, 0.0696], ["C", 0.5, 0.1667, 0.0696], ["C", 0.6667, 0.5, 0.0696], ["C", 0.8333, 0.8333, 0.0696], ["C", 0.6667, 1.0, 0.0696], ["C", 0.8333, 0.3333, 0.0696], ["C", 0.0, 0.6667, 0.0696], ["C", 0.0, 0.1667, 0.0696], ["Si", 0.1667, 0.5, 0.1115], ["Si", 0.3333, 0.8333, 0.1115], ["Si", 0.1667, 1.0, 0.1115], ["Si", 0.3333, 0.3333, 0.1115], ["Si", 0.5, 0.6667, 0.1115], ["Si", 0.5, 0.1667, 0.1115], ["Si", 0.6667, 0.5, 0.1115], ["Si", 0.8333, 0.8333, 0.1115], ["Si", 0.6667, 1.0, 0.1115], ["Si", 0.8333, 0.3333, 0.1115], ["Si", 0.0, 0.6667, 0.1115], ["Si", 0.0, 0.1667, 0.1115], ["C", 0.1667, 0.6667, 0.1255], ["C", 0.3333, 0.0, 0.1255], ["C", 0.1667, 0.1667, 0.1255], ["C", 0.3333, 0.5, 0.1255], ["C", 0.5, 0.8333, 0.1255], ["C", 0.5, 0.3333, 0.1255], ["C", 0.6667, 0.6667, 0.1255], ["C", 0.8333, 0.0, 0.1255], ["C", 0.6667, 0.1667, 0.1255], ["C", 0.8333, 0.5, 0.1255], ["C", 0.0, 0.8333, 0.1255], ["C", 0.0, 0.3333, 0.1255], ["Si", 0.1667, 0.6667, 0.1673], ["Si", 0.3333, 0.0, 0.1673], ["Si", 0.1667, 0.1667, 0.1673], ["Si", 0.3333, 0.5, 0.1673], ["Si", 0.5, 0.8333, 0.1673], ["Si", 0.5, 0.3333, 0.1673], ["Si", 0.6667, 0.6667, 0.1673], ["Si", 0.8333, 0.0, 0.1673], ["Si", 0.6667, 0.1667, 0.1673], ["Si", 0.8333, 0.5, 0.1673], ["Si", 0.0, 0.8333, 0.1673], ["Si", 0.0, 0.3333, 0.1673], ["C", 1.0, 0.5, 0.1811], ["C", 0.1667, 0.8333, 0.1811], ["C", 0.0, 0.0, 0.1811], ["C", 0.1667, 0.3333, 0.1811], ["C", 0.3333, 0.6667, 0.1811], ["C", 0.3333, 0.1667, 0.1811], ["C", 0.5, 0.5, 0.1811], ["C", 0.6667, 0.8333, 0.1811], ["C", 0.5, 1.0, 0.1811], ["C", 0.6667, 0.3333, 0.1811], ["C", 0.8333, 0.6667, 0.1811], ["C", 0.8333, 0.1667, 0.1811], ["Si", 1.0, 0.5, 0.223], ["Si", 0.1667, 0.8333, 0.223], ["Si", 0.0, 0.0, 0.223], ["Si", 0.1667, 0.3333, 0.223], ["Si", 0.3333, 0.6667, 0.223], ["Si", 0.3333, 0.1667, 0.223], ["Si", 0.5, 0.5, 0.223], ["Si", 0.6667, 0.8333, 0.223], ["Si", 0.5, 1.0, 0.223], ["Si", 0.6667, 0.3333, 0.223], ["Si", 0.8333, 0.6667, 0.223], ["Si", 0.8333, 0.1667, 0.223], ["C", 0.1667, 0.6667, 0.237], ["C", 0.3333, 0.0, 0.237], ["C", 0.1667, 0.1667, 0.237], ["C", 0.3333, 0.5, 0.237], ["C", 0.5, 0.8333, 0.237], ["C", 0.5, 0.3333, 0.237], ["C", 0.6667, 0.6667, 0.237], ["C", 0.8333, 0.0, 0.237], ["C", 0.6667, 0.1667, 0.237], ["C", 0.8333, 0.5, 0.237], ["C", 0.0, 0.8333, 0.237], ["C", 0.0, 0.3333, 0.237], ["H", 0.1667, 0.6667, 0.2607], ["H", 0.3333, 0.0, 0.2607], ["H", 0.1667, 0.1667, 0.2607], ["H", 0.3333, 0.5, 0.2607], ["H", 0.5, 0.8333, 0.2607], ["H", 0.5, 0.3333, 0.2607], ["H", 0.6667, 0.6667, 0.2607], ["H", 0.8333, 0.0, 0.2607], ["H", 0.6667, 0.1667, 0.2607], ["H", 0.8333, 0.5, 0.2607], ["H", 0.0, 0.8333, 0.2607], ["H", 0.0, 0.3333, 0.2607], ["O", 0.1041, 0.8653, 0.8009], ["O", 0.2463, 0.9418, 0.8573], ["O", 0.3037, 0.313, 0.9145], ["Ga", 0.3193, 0.5482, 0.7275], ["Ga", 0.6365, 0.3056, 0.8822], ["Al", 0.609, 0.7858, 0.7622], ["Al", 0.1144, 0.0273, 0.7851], ["O", 0.3469, 0.8184, 0.9084], ["O", 0.8306, 0.0025, 0.8573], ["Ga", 0.3342, 0.3699, 0.6669], ["Ga", 0.8013, 0.4219, 0.7734], ["Al", 0.21, 0.8568, 0.8928], ["O", 0.01, 0.0845, 0.8077], ["Al", 0.3123, 0.7614, 0.7668], ["N", 0.5114, 0.5067, 0.6459], ["O", 0.3255, 0.6767, 0.6432], ["O", 0.7075, 0.1962, 0.8638], ["Ga", 0.8375, 0.8356, 0.6623], ["Al", 0.1621, 0.2253, 0.8273], ["N", 0.7058, 0.1335, 0.7012], ["O", 0.9794, 0.3864, 0.8528], ["O", 0.9373, 0.6575, 0.7329], ["N", 0.6492, 0.0274, 0.9191], ["N", 0.0702, 0.6823, 0.9098], ["N", 0.0127, 0.0041, 0.6484], ["Ga", 0.8173, 0.2855, 0.8279], ["O", 0.0173, 0.501, 0.6426], ["O", 0.2473, 0.2082, 0.6922], ["O", 0.5257, 0.5051, 0.9625], ["O", 0.1908, 0.3934, 0.8134], ["O", 0.9696, 0.4138, 0.7948], ["O", 0.2436, 0.6989, 0.8027], ["Al", 0.6722, 0.4905, 0.6577], ["O", 0.6715, 0.3437, 0.6417], ["Al", 0.4842, 0.8661, 0.9375], ["Al", 0.1495, 0.4983, 0.6672], ["O", 0.006, 0.0063, 0.9641], ["O", 0.2264, 0.9478, 0.6954], ["Ga", 0.9811, 0.6637, 0.9449], ["Ga", 0.6601, 0.291, 0.7161], ["N", 0.2933, 0.3839, 0.7489], ["O", 0.6842, 0.4655, 0.695], ["Al", 0.6164, 0.1642, 0.9411], ["Al", 0.2115, 0.8194, 0.8256], ["O", 0.4338, 0.8607, 0.6983], ["Al", 0.2921, 0.0091, 0.7315], ["N", 0.6751, 0.8348, 0.9592], ["O", 0.7014, 0.9273, 0.7372], ["O", 0.1555, 0.3305, 0.9622], ["Al", 0.1994, 0.0448, 0.6665], ["Ga", 0.1161, 0.5197, 0.8241], ["Al", 0.6754, 0.6716, 0.9448], ["O", 0.6414, 0.6465, 0.7485], ["O", 0.1917, 0.8588, 0.6449], ["O", 0.0025, 0.5221, 0.9637], ["O", 0.8397, 0.1586, 0.6436], ["Ga", 0.4873, 0.6756, 0.6635], ["N", 0.3438, 0.6935, 0.9578], ["O", 0.745, 0.1053, 0.8067], ["O", 0.3314, 0.1732, 0.9656], ["Ga", 0.816, 0.989, 0.8166], ["Ga", 0.4851, 0.4445, 0.7601], ["O", 0.6842, 0.6303, 0.909], ["O", 0.9785, 0.0832, 0.7047], ["Al", 0.3209, 0.1965, 0.8889], ["N", 0.3447, 0.5374, 0.6882], ["O", 0.7075, 0.587, 0.8429], ["O", 0.6589, 0.3168, 0.9651], ["Ga", 0.1693, 0.0169, 0.9477], ["O", 0.8613, 0.6167, 0.7874], ["Al", 0.0088, 0.5266, 0.8809], ["Ga", 0.0112, 0.1842, 0.6653], ["Ga", 0.8103, 0.0225, 0.9409], ["Al", 0.7952, 0.6501, 0.8788], ["O", 0.4018, 0.9921, 0.8146], ["O", 0.6981, 0.8124, 0.7982], ["O", 0.1572, 0.1586, 0.8641], ["N", 0.668, 0.3007, 0.8047], ["O", 0.8165, 0.487, 0.8827], ["O", 0.4231, 0.6876, 0.7563], ["Ga", 0.661, 0.0339, 0.6647], ["Ga", 0.5745, 0.3908, 0.8269], ["O", 0.1219, 0.6603, 0.8514], ["Ga", 0.7247, 0.6541, 0.8041], ["O", 0.0149, 0.2194, 0.7501], ["O", 0.3324, 0.1733, 0.6424], ["O", 0.2104, 0.8377, 0.7514], ["N", 0.1685, 0.3433, 0.6444], ["Al", 0.5592, 0.9864, 0.7249], ["O", 0.138, 0.6365, 0.6915], ["N", 0.9518, 0.1186, 0.9094], ["O", 0.1579, 0.5572, 0.7476], ["O", 0.2111, 0.0173, 0.9088], ["O", 0.8204, 0.6632, 0.6436], ["O", 0.2069, 0.0944, 0.7495], ["O", 0.0387, 0.3432, 0.6925], ["O", 0.6332, 0.4115, 0.7475], ["Al", 0.7478, 0.5994, 0.7241], ["O", 0.8051, 0.7675, 0.7008], ["O", 0.2697, 0.1625, 0.8093], ["O", 0.5027, 0.9382, 0.7652], ["N", 0.518, 0.2302, 0.9154], ["O", 0.9532, 0.8945, 0.7608], ["O", 0.829, 0.6701, 0.9641], ["O", 0.1478, 0.8433, 0.9643], ["Al", 0.1616, 0.2099, 0.7277], ["Ga", 0.1203, 0.3847, 0.7726], ["Ga", 0.7695, 0.0919, 0.8858], ["Al", 0.2162, 0.6417, 0.9265], ["Al", 0.2684, 0.8163, 0.6785], ["Ga", 0.1187, 0.3036, 0.9219], ["O", 0.8181, 0.1699, 0.9651], ["Al", 0.3527, 0.0992, 0.8349], ["Ga", 0.5698, 0.0883, 0.7935], ["O", 0.1269, 0.4721, 0.9065], ["O", 0.4835, 0.1165, 0.7298], ["Ga", 0.8931, 0.2326, 0.7205], ["O", 0.4973, 0.0082, 0.9643], ["O", 0.9373, 0.8308, 0.8777], ["N", 0.8537, 0.3781, 0.7354], ["O", 0.5053, 0.0075, 0.643], ["Al", 0.9814, 0.0111, 0.8785], ["Al", 0.0202, 0.5533, 0.7225], ["N", 0.6643, 0.8447, 0.6493], ["Ga", 0.4599, 0.3348, 0.9395], ["Al", 0.0126, 0.7635, 0.7664], ["O", 0.5329, 0.4937, 0.7994], ["N", 0.4646, 0.2633, 0.8574], ["Ga", 0.868, 0.9229, 0.7274]]}, "structure_after_r2scan": {"lattice_angstrom": [[9.228, 5.328, 0.0], [-9.228, 5.328, 0.0], [0.0, 0.0, 45.154]], "sites_fractional": [["Si", 0.0031, 0.4986, 0.6075], ["Si", 0.1731, 0.8352, 0.6082], ["Si", 0.005, 0.0002, 0.6082], ["Si", 0.168, 0.3337, 0.6066], ["Si", 0.3313, 0.6683, 0.6064], ["Si", 0.3361, 0.1675, 0.6062], ["Si", 0.5012, 0.4989, 0.607], ["Si", 0.6659, 0.8345, 0.6083], ["Si", 0.5018, 0.002, 0.607], ["Si", 0.6689, 0.3318, 0.6059], ["Si", 0.8349, 0.665, 0.606], ["Si", 0.8375, 0.167, 0.6065], ["C", 0.1672, 0.6682, 0.593], ["C", 0.3358, 0.0009, 0.5929], ["C", 0.1679, 0.1661, 0.593], ["C", 0.3354, 0.502, 0.5933], ["C", 0.501, 0.8337, 0.5935], ["C", 0.5015, 0.3334, 0.5925], ["C", 0.6681, 0.6684, 0.5936], ["C", 0.8356, 0.9979, 0.5941], ["C", 0.6701, 0.1661, 0.593], ["C", 0.8364, 0.5003, 0.593], ["C", 0.0034, 0.833, 0.5945], ["C", 0.0011, 0.3321, 0.5925], ["Si", 0.1666, 0.6672, 0.5513], ["Si", 0.3337, 0.9999, 0.5513], ["Si", 0.1662, 0.1662, 0.5513], ["Si", 0.3337, 0.5002, 0.5514], ["Si", 0.5003, 0.8332, 0.5514], ["Si", 0.4999, 0.3333, 0.5511], ["Si", 0.6665, 0.6672, 0.5514], ["Si", 0.8337, 0.9992, 0.5516], ["Si", 0.6673, 0.1666, 0.5512], ["Si", 0.8342, 0.5002, 0.5512], ["Si", 0.0009, 0.8333, 0.5517], ["Si", 0.9999, 0.3329, 0.5511], ["C", 0.1667, 0.5, 0.5373], ["C", 0.3333, 0.8333, 0.5373], ["C", 0.1667, 1.0, 0.5373], ["C", 0.3333, 0.3333, 0.5373], ["C", 0.5, 0.6667, 0.5373], ["C", 0.5, 0.1667, 0.5373], ["C", 0.6667, 0.5, 0.5373], ["C", 0.8333, 0.8333, 0.5373], ["C", 0.6667, 1.0, 0.5373], ["C", 0.8333, 0.3333, 0.5373], ["C", 0.0, 0.6667, 0.5373], ["C", 0.0, 0.1667, 0.5373], ["Si", 0.1667, 0.5, 0.4954], ["Si", 0.3333, 0.8333, 0.4954], ["Si", 0.1667, 1.0, 0.4954], ["Si", 0.3333, 0.3333, 0.4954], ["Si", 0.5, 0.6667, 0.4954], ["Si", 0.5, 0.1667, 0.4954], ["Si", 0.6667, 0.5, 0.4954], ["Si", 0.8333, 0.8333, 0.4954], ["Si", 0.6667, 1.0, 0.4954], ["Si", 0.8333, 0.3333, 0.4954], ["Si", 0.0, 0.6667, 0.4954], ["Si", 0.0, 0.1667, 0.4954], ["C", 0.1667, 0.6667, 0.4814], ["C", 0.3333, 0.0, 0.4814], ["C", 0.1667, 0.1667, 0.4814], ["C", 0.3333, 0.5, 0.4814], ["C", 0.5, 0.8333, 0.4814], ["C", 0.5, 0.3333, 0.4814], ["C", 0.6667, 0.6667, 0.4814], ["C", 0.8333, 0.0, 0.4814], ["C", 0.6667, 0.1667, 0.4814], ["C", 0.8333, 0.5, 0.4814], ["C", 0.0, 0.8333, 0.4814], ["C", 0.0, 0.3333, 0.4814], ["Si", 0.1667, 0.6667, 0.4396], ["Si", 0.3333, 0.0, 0.4396], ["Si", 0.1667, 0.1667, 0.4396], ["Si", 0.3333, 0.5, 0.4396], ["Si", 0.5, 0.8333, 0.4396], ["Si", 0.5, 0.3333, 0.4396], ["Si", 0.6667, 0.6667, 0.4396], ["Si", 0.8333, 0.0, 0.4396], ["Si", 0.6667, 0.1667, 0.4396], ["Si", 0.8333, 0.5, 0.4396], ["Si", 0.0, 0.8333, 0.4396], ["Si", 0.0, 0.3333, 0.4396], ["C", 1.0, 0.5, 0.4258], ["C", 0.1667, 0.8333, 0.4258], ["C", 0.0, 0.0, 0.4258], ["C", 0.1667, 0.3333, 0.4258], ["C", 0.3333, 0.6667, 0.4258], ["C", 0.3333, 0.1667, 0.4258], ["C", 0.5, 0.5, 0.4258], ["C", 0.6667, 0.8333, 0.4258], ["C", 0.5, 1.0, 0.4258], ["C", 0.6667, 0.3333, 0.4258], ["C", 0.8333, 0.6667, 0.4258], ["C", 0.8333, 0.1667, 0.4258], ["Si", 1.0, 0.5, 0.3839], ["Si", 0.1667, 0.8333, 0.3839], ["Si", 0.0, 0.0, 0.3839], ["Si", 0.1667, 0.3333, 0.3839], ["Si", 0.3333, 0.6667, 0.3839], ["Si", 0.3333, 0.1667, 0.3839], ["Si", 0.5, 0.5, 0.3839], ["Si", 0.6667, 0.8333, 0.3839], ["Si", 0.5, 1.0, 0.3839], ["Si", 0.6667, 0.3333, 0.3839], ["Si", 0.8333, 0.6667, 0.3839], ["Si", 0.8333, 0.1667, 0.3839], ["C", 0.1667, 0.6667, 0.3699], ["C", 0.3333, 0.0, 0.3699], ["C", 0.1667, 0.1667, 0.3699], ["C", 0.3333, 0.5, 0.3699], ["C", 0.5, 0.8333, 0.3699], ["C", 0.5, 0.3333, 0.3699], ["C", 0.6667, 0.6667, 0.3699], ["C", 0.8333, 0.0, 0.3699], ["C", 0.6667, 0.1667, 0.3699], ["C", 0.8333, 0.5, 0.3699], ["C", 0.0, 0.8333, 0.3699], ["C", 0.0, 0.3333, 0.3699], ["H", 0.1667, 0.6667, 0.3462], ["H", 0.3333, 0.0, 0.3462], ["H", 0.1667, 0.1667, 0.3462], ["H", 0.3333, 0.5, 0.3462], ["H", 0.5, 0.8333, 0.3462], ["H", 0.5, 0.3333, 0.3462], ["H", 0.6667, 0.6667, 0.3462], ["H", 0.8333, 0.0, 0.3462], ["H", 0.6667, 0.1667, 0.3462], ["H", 0.8333, 0.5, 0.3462], ["H", 0.0, 0.8333, 0.3462], ["H", 0.0, 0.3333, 0.3462], ["Si", 0.9994, 0.5019, 0.9997], ["Si", 0.1629, 0.8324, 0.0013], ["Si", 0.9984, 0.0008, 0.0008], ["Si", 0.1615, 0.3322, 0.9977], ["Si", 0.3331, 0.6691, 0.9955], ["Si", 0.3314, 0.1683, 0.0024], ["Si", 0.4984, 0.4986, 0.0002], ["Si", 0.6657, 0.8343, 0.9979], ["Si", 0.4973, 0.9991, 0.0011], ["Si", 0.6651, 0.3297, 0.0005], ["Si", 0.8305, 0.6658, 0.0017], ["Si", 0.8301, 0.1685, 0.0006], ["C", 0.1673, 0.6677, 0.0132], ["C", 0.3304, 0.9996, 0.0142], ["C", 0.1643, 0.1677, 0.0142], ["C", 0.3312, 0.5, 0.0116], ["C", 0.4989, 0.8324, 0.0128], ["C", 0.4994, 0.334, 0.0141], ["C", 0.6639, 0.6668, 0.0134], ["C", 0.8316, 0.0002, 0.0133], ["C", 0.6634, 0.165, 0.0151], ["C", 0.831, 0.4993, 0.0138], ["C", 0.9967, 0.8327, 0.0146], ["C", 0.9983, 0.3348, 0.0134], ["Si", 0.1675, 0.6667, 0.0552], ["Si", 0.3327, 0.9994, 0.0561], ["Si", 0.1659, 0.1672, 0.0558], ["Si", 0.3326, 0.5002, 0.0545], ["Si", 0.4998, 0.8326, 0.055], ["Si", 0.4999, 0.3336, 0.056], ["Si", 0.6658, 0.6669, 0.0556], ["Si", 0.8326, 0.9998, 0.0554], ["Si", 0.6662, 0.1662, 0.0562], ["Si", 0.833, 0.4996, 0.0558], ["Si", 0.9993, 0.833, 0.0562], ["Si", 0.0001, 0.3339, 0.0553], ["C", 0.1667, 0.5, 0.0696], ["C", 0.3333, 0.8333, 0.0696], ["C", 0.1667, 1.0, 0.0696], ["C", 0.3333, 0.3333, 0.0696], ["C", 0.5, 0.6667, 0.0696], ["C", 0.5, 0.1667, 0.0696], ["C", 0.6667, 0.5, 0.0696], ["C", 0.8333, 0.8333, 0.0696], ["C", 0.6667, 1.0, 0.0696], ["C", 0.8333, 0.3333, 0.0696], ["C", 0.0, 0.6667, 0.0696], ["C", 0.0, 0.1667, 0.0696], ["Si", 0.1667, 0.5, 0.1115], ["Si", 0.3333, 0.8333, 0.1115], ["Si", 0.1667, 1.0, 0.1115], ["Si", 0.3333, 0.3333, 0.1115], ["Si", 0.5, 0.6667, 0.1115], ["Si", 0.5, 0.1667, 0.1115], ["Si", 0.6667, 0.5, 0.1115], ["Si", 0.8333, 0.8333, 0.1115], ["Si", 0.6667, 1.0, 0.1115], ["Si", 0.8333, 0.3333, 0.1115], ["Si", 0.0, 0.6667, 0.1115], ["Si", 0.0, 0.1667, 0.1115], ["C", 0.1667, 0.6667, 0.1255], ["C", 0.3333, 0.0, 0.1255], ["C", 0.1667, 0.1667, 0.1255], ["C", 0.3333, 0.5, 0.1255], ["C", 0.5, 0.8333, 0.1255], ["C", 0.5, 0.3333, 0.1255], ["C", 0.6667, 0.6667, 0.1255], ["C", 0.8333, 0.0, 0.1255], ["C", 0.6667, 0.1667, 0.1255], ["C", 0.8333, 0.5, 0.1255], ["C", 0.0, 0.8333, 0.1255], ["C", 0.0, 0.3333, 0.1255], ["Si", 0.1667, 0.6667, 0.1673], ["Si", 0.3333, 0.0, 0.1673], ["Si", 0.1667, 0.1667, 0.1673], ["Si", 0.3333, 0.5, 0.1673], ["Si", 0.5, 0.8333, 0.1673], ["Si", 0.5, 0.3333, 0.1673], ["Si", 0.6667, 0.6667, 0.1673], ["Si", 0.8333, 0.0, 0.1673], ["Si", 0.6667, 0.1667, 0.1673], ["Si", 0.8333, 0.5, 0.1673], ["Si", 0.0, 0.8333, 0.1673], ["Si", 0.0, 0.3333, 0.1673], ["C", 1.0, 0.5, 0.1811], ["C", 0.1667, 0.8333, 0.1811], ["C", 0.0, 0.0, 0.1811], ["C", 0.1667, 0.3333, 0.1811], ["C", 0.3333, 0.6667, 0.1811], ["C", 0.3333, 0.1667, 0.1811], ["C", 0.5, 0.5, 0.1811], ["C", 0.6667, 0.8333, 0.1811], ["C", 0.5, 1.0, 0.1811], ["C", 0.6667, 0.3333, 0.1811], ["C", 0.8333, 0.6667, 0.1811], ["C", 0.8333, 0.1667, 0.1811], ["Si", 1.0, 0.5, 0.223], ["Si", 0.1667, 0.8333, 0.223], ["Si", 0.0, 0.0, 0.223], ["Si", 0.1667, 0.3333, 0.223], ["Si", 0.3333, 0.6667, 0.223], ["Si", 0.3333, 0.1667, 0.223], ["Si", 0.5, 0.5, 0.223], ["Si", 0.6667, 0.8333, 0.223], ["Si", 0.5, 1.0, 0.223], ["Si", 0.6667, 0.3333, 0.223], ["Si", 0.8333, 0.6667, 0.223], ["Si", 0.8333, 0.1667, 0.223], ["C", 0.1667, 0.6667, 0.237], ["C", 0.3333, 0.0, 0.237], ["C", 0.1667, 0.1667, 0.237], ["C", 0.3333, 0.5, 0.237], ["C", 0.5, 0.8333, 0.237], ["C", 0.5, 0.3333, 0.237], ["C", 0.6667, 0.6667, 0.237], ["C", 0.8333, 0.0, 0.237], ["C", 0.6667, 0.1667, 0.237], ["C", 0.8333, 0.5, 0.237], ["C", 0.0, 0.8333, 0.237], ["C", 0.0, 0.3333, 0.237], ["H", 0.1667, 0.6667, 0.2607], ["H", 0.3333, 0.0, 0.2607], ["H", 0.1667, 0.1667, 0.2607], ["H", 0.3333, 0.5, 0.2607], ["H", 0.5, 0.8333, 0.2607], ["H", 0.5, 0.3333, 0.2607], ["H", 0.6667, 0.6667, 0.2607], ["H", 0.8333, 0.0, 0.2607], ["H", 0.6667, 0.1667, 0.2607], ["H", 0.8333, 0.5, 0.2607], ["H", 0.0, 0.8333, 0.2607], ["H", 0.0, 0.3333, 0.2607], ["O", 0.0989, 0.8487, 0.8007], ["O", 0.2385, 0.9252, 0.8574], ["O", 0.3003, 0.3044, 0.9145], ["Ga", 0.3156, 0.5353, 0.7277], ["Ga", 0.6309, 0.2916, 0.8822], ["Al", 0.6054, 0.77, 0.7622], ["Al", 0.109, 0.0108, 0.785], ["O", 0.344, 0.8095, 0.9085], ["O", 0.8275, 0.9916, 0.8576], ["Ga", 0.3327, 0.3618, 0.6668], ["Ga", 0.7962, 0.406, 0.7734], ["Al", 0.2074, 0.8474, 0.8933], ["O", 0.005, 0.0676, 0.8078], ["Al", 0.3121, 0.7518, 0.7675], ["N", 0.5105, 0.5018, 0.646], ["O", 0.3245, 0.6713, 0.6434], ["O", 0.7013, 0.1831, 0.8635], ["Ga", 0.8362, 0.8295, 0.6625], ["Al", 0.1574, 0.2088, 0.8274], ["N", 0.7024, 0.1199, 0.7013], ["O", 0.9731, 0.3719, 0.8533], ["O", 0.9335, 0.6419, 0.7327], ["N", 0.6461, 0.0215, 0.9189], ["N", 0.0672, 0.6732, 0.9099], ["N", 0.0111, 0.9977, 0.6482], ["Ga", 0.8131, 0.2709, 0.8278], ["O", 0.0173, 0.4956, 0.6425], ["O", 0.2414, 0.1981, 0.6919], ["O", 0.5223, 0.5002, 0.9626], ["O", 0.185, 0.3767, 0.8137], ["O", 0.9645, 0.398, 0.795], ["O", 0.2383, 0.6836, 0.8028], ["Al", 0.6708, 0.4852, 0.6579], ["O", 0.6706, 0.3401, 0.6415], ["Al", 0.4818, 0.8586, 0.9378], ["Al", 0.1473, 0.4895, 0.6672], ["O", 0.004, 0.0015, 0.964], ["O", 0.2248, 0.9381, 0.6953], ["Ga", 0.9791, 0.659, 0.9451], ["Ga", 0.657, 0.2772, 0.7161], ["N", 0.2905, 0.3708, 0.7488], ["O", 0.6795, 0.4535, 0.695], ["Al", 0.613, 0.1574, 0.9412], ["Al", 0.2047, 0.8025, 0.8258], ["O", 0.4301, 0.8476, 0.6981], ["Al", 0.2886, 0.995, 0.7316], ["N", 0.6704, 0.8288, 0.9589], ["O", 0.6964, 0.9119, 0.7372], ["O", 0.1524, 0.3252, 0.9622], ["Al", 0.1975, 0.0341, 0.6661], ["Ga", 0.1103, 0.5031, 0.8244], ["Al", 0.6706, 0.6647, 0.9448], ["O", 0.6362, 0.6309, 0.748], ["O", 0.1904, 0.8539, 0.6448], ["O", 0.0011, 0.5183, 0.9637], ["O", 0.8394, 0.154, 0.6435], ["Ga", 0.485, 0.6694, 0.664], ["N", 0.3415, 0.6879, 0.958], ["O", 0.7409, 0.09, 0.8071], ["O", 0.329, 0.1694, 0.9654], ["Ga", 0.8113, 0.9735, 0.8169], ["Ga", 0.4815, 0.4295, 0.7599], ["O", 0.6738, 0.6142, 0.9093], ["O", 0.9726, 0.0709, 0.7047], ["Al", 0.3186, 0.1869, 0.8893], ["N", 0.3422, 0.5278, 0.6883], ["O", 0.7043, 0.5712, 0.8432], ["O", 0.6545, 0.3117, 0.9647], ["Ga", 0.1673, 0.0123, 0.9477], ["O", 0.8567, 0.6011, 0.7871], ["Al", 0.004, 0.5141, 0.8813], ["Ga", 0.011, 0.1769, 0.6651], ["Ga", 0.8063, 0.017, 0.9411], ["Al", 0.7878, 0.6351, 0.8794], ["O", 0.3971, 0.9755, 0.8153], ["O", 0.6956, 0.7971, 0.7982], ["O", 0.1531, 0.1447, 0.8643], ["N", 0.6634, 0.2854, 0.8047], ["O", 0.8118, 0.4738, 0.8837], ["O", 0.4192, 0.675, 0.7565], ["Ga", 0.6607, 0.0256, 0.6643], ["Ga", 0.5702, 0.3753, 0.8267], ["O", 0.1153, 0.6444, 0.8514], ["Ga", 0.7218, 0.6387, 0.8044], ["O", 0.0119, 0.2053, 0.7502], ["O", 0.3298, 0.1674, 0.6424], ["O", 0.208, 0.8235, 0.7513], ["N", 0.1675, 0.3374, 0.6445], ["Al", 0.5557, 0.9727, 0.7247], ["O", 0.1351, 0.6261, 0.6915], ["N", 0.9482, 0.1102, 0.9094], ["O", 0.1521, 0.5391, 0.7474], ["O", 0.2069, 0.0076, 0.9089], ["O", 0.8186, 0.6577, 0.6435], ["O", 0.2028, 0.0799, 0.7495], ["O", 0.035, 0.3334, 0.6925], ["O", 0.6298, 0.3963, 0.7476], ["Al", 0.7447, 0.5859, 0.7241], ["O", 0.8025, 0.7557, 0.7006], ["O", 0.2641, 0.1453, 0.8093], ["O", 0.5002, 0.9266, 0.7655], ["N", 0.5112, 0.22, 0.9153], ["O", 0.9492, 0.8787, 0.7605], ["O", 0.8265, 0.6666, 0.9638], ["O", 0.1452, 0.8387, 0.9642], ["Al", 0.1584, 0.1964, 0.7278], ["Ga", 0.1183, 0.3709, 0.7726], ["Ga", 0.7671, 0.083, 0.8858], ["Al", 0.2128, 0.6331, 0.9269], ["Al", 0.2651, 0.8053, 0.6783], ["Ga", 0.1155, 0.2946, 0.9221], ["O", 0.8135, 0.1649, 0.9648], ["Al", 0.3465, 0.0829, 0.8352], ["Ga", 0.5654, 0.0733, 0.7943], ["O", 0.1227, 0.4629, 0.9068], ["O", 0.4799, 0.1023, 0.7298], ["Ga", 0.8901, 0.2181, 0.7204], ["O", 0.4944, 0.002, 0.9643], ["O", 0.9275, 0.8173, 0.8789], ["N", 0.8495, 0.3629, 0.7353], ["O", 0.5061, 0.0039, 0.643], ["Al", 0.9773, 0.9996, 0.8792], ["Al", 0.0166, 0.5375, 0.7222], ["N", 0.6634, 0.8388, 0.6493], ["Ga", 0.4597, 0.3301, 0.9395], ["Al", 0.0086, 0.7475, 0.7661], ["O", 0.5309, 0.4791, 0.7992], ["N", 0.4591, 0.2487, 0.8573], ["Ga", 0.8643, 0.9099, 0.7275]]}, "definitions": "The barrier for holes is the channel's valence edge less the insulator's, and that for electrons is the insulator's conduction edge less the channel's. By our own rule, the glass's valence edge passes over one filled level for every 20 anions, which in oxides usually puts it 0.2 to 0.7 eV under the highest, and with nitrogen can put it further. Its conduction edge passes over up to as many empty levels that are spread over fewer than ten atoms.", "run_times": ["r²SCAN and HSE06 on the channel's crystal (8 atoms): 8 s on 16 vCPUs (Intel Xeon).", "melt, quench and vibrations of the glass with PET-MAD, 6 runs (128 atoms): 2,276 to 3,330 s each on 4 vCPUs (AMD EPYC).", "r²SCAN relaxation of the glass in the DFT code, 6 runs (128 atoms): 139 to 602 s each on 16 vCPUs (AMD EPYC, Intel Xeon).", "levels of the glass in the DFT code, once with HSE06 and twice with dielectric-dependent PBE0, 6 runs (128 atoms): 248 to 465 s each on 16 vCPUs (AMD EPYC, Intel Xeon).", "melt and quench of the insulator on the channel with PET-MAD, 10 runs (297 atoms): 1,464 to 3,398 s each on 16 vCPUs (AMD EPYC).", "r²SCAN relaxation of the stack in the DFT code, 10 runs (393 atoms): 139 to 322 s each on 16 vCPUs (AMD EPYC, Intel Xeon)."]}